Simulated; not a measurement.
{"formula": "K3Ag2MgF9", "space_group": "P4/mmm", "property": "electric field gradients and quadrupole couplings", "method": {"name": "r²SCAN", "program": "dft", "known_error": "In our tests on 74 crystals, 83 quadrupole couplings of various elements lay typically 10% from the measured ones, and within 25% four times in five, though small ones can be far off."}, "notes": ["The gradients are for atoms at rest. Vzz is the tensor's principal value of largest size. A coupling is the size of eQVzz/h, for the isotope's tabulated quadrupole moment Q (Stone, IAEA, INDC(NDS)-0833, 2021). A site's number counts its element's sites in the structure's order."], "caution": "The crystal's structure or ground state is in some doubt; see the notes after the results.", "values": {"sites": {"K1": {"Vzz_1e21_V_per_m2": 0.3, "asymmetry": 0.0, "isotope": "39K", "quadrupole_coupling_size_MHz": 0.444, "highest_NQR_line_MHz": 0.222}, "K2": {"Vzz_1e21_V_per_m2": 0.27, "asymmetry": 0.0, "isotope": "39K", "quadrupole_coupling_size_MHz": 0.39, "highest_NQR_line_MHz": 0.195}, "Ag": {"Vzz_1e21_V_per_m2": -5.4, "asymmetry": 0.0}, "Mg": {"Vzz_1e21_V_per_m2": -2.01, "asymmetry": 0.0, "Vzz_axis": "along c (towards a neighbouring F)", "isotope": "25Mg", "quadrupole_coupling_size_MHz": 9.67, "highest_NQR_line_MHz": 2.9}, "F1": {"Vzz_1e21_V_per_m2": 12.7, "asymmetry": 0.0}, "F2": {"Vzz_1e21_V_per_m2": 4.75, "asymmetry": 0.19}, "F3": {"Vzz_1e21_V_per_m2": 6.06, "asymmetry": 0.0}, "F4": {"Vzz_1e21_V_per_m2": 16.1, "asymmetry": 0.01}}}, "structure": {"cell": {"a": 4.194, "c": 12.849}, "sites": [["K", "1a", 0, 0, 0], ["K", "2g", 0, 0, 0.3458], ["Ag", "2h", 0.5, 0.5, 0.1729], ["Mg", "1d", 0.5, 0.5, 0.5], ["F", "1c", 0.5, 0.5, 0], ["F", "2e", 0, 0.5, 0.5], ["F", "2h", 0.5, 0.5, 0.35], ["F", "4i", 0, 0.5, 0.1704]], "relaxed_in": "r²SCAN", "starting_structure": "a calculated one, made by putting other elements into a structure from the Materials Project or the Crystallography Open Database and relaxing it with the learned potential PET-OMat"}, "ground_state": {"method": "r²SCAN", "program": "dft", "energy_above_hull_meV_per_atom": 29, "magnetic_order": "none"}, "notes_on_the_results": {"notes": ["At K1, K2, Ag, F1, F2, F3 and F4, a coarser mesh of k-points may change the gradient by up to a quarter, or by 0.04 × 10²¹ V/m² where it is small.", "The remaining notes are on the crystal's structure and ground state.", "The ground state's Fermi level lies about 1.1 eV below a gap of about 2.8 eV, with 2 holes between them for every 15 atoms.", "By the formula's charges, there are holes on its Ag or its anions, which r²SCAN may spread too far. So the real crystal may have moments or a gap, as most other salts with such holes do in our calculations."]}, "run_times": {"this_property": ["r²SCAN single point with electric field gradients (15 atoms, 864 k-points): 20 s on 16 vCPUs (Intel Xeon).", "r²SCAN single point with electric field gradients (15 atoms, 392 k-points): 30 s on 4 vCPUs (Intel Xeon).", "Together these used 7.3 vCPU-minutes."]}}